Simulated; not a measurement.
{"material": "amorphous SiO₂/largely crystalline HfO₂ with an oxide layer of 75% Sn and 25% Sc", "family": "dipole layers between amorphous silica and largely crystalline hafnia", "design": {"dopant": "Sc", "codopant": "Sn", "share": 75}, "added_cations_1e14_per_cm2": {"Sc": 1.81, "Sn": 5.44}, "method": "Learned potentials made this structure. NEP89 quenched the two films, and PET-MAD relaxed them, and then, with every mass set to 25 u, melted the middle of the stack at 5000 K, held it at 3200 K for 4.5 ps, cooled it to 1400 K in 9 ps and then to 100 K, and relaxed it. r²SCAN at 500 eV (PAW, Γ point, dipole correction) then relaxed it for up to 12 steps, towards 0.12 eV/Å. Atoms tagged 0 stayed where the potentials put them, and those tagged 2 moved as one body. The undoped stacks' and crystalline oxides' values were calculated beforehand in the DFT code, with the same PAW files. A threshold shift is the vacuum step of a blank, which is the same stack with a layer of HfO₂, less this stack's.", "check_against_measurements": "This method missed its check: for six elements, differences between mean shifts were 0.32 V off, where 0.25 was allowed and predicting no change gives 0.44. That supports a large change's direction, and not its size. The other quantities are unchecked. Measured with Sc alone, in other stacks: −0.05 V for a whole film of its oxide, with fixed charge taken out (Adachi et al., ECS Transactions 11(4), 157, 2007). No measured shift was compared for Sn.", "limits": "There is no silicon channel, gate metal or fixed charge, and the layer was put at the interface by hand. The potentials have no explicit long-range electrostatics. PET-MAD's energies favour large dipoles more than r²SCAN's do, so it probably exaggerates differences between layers. The slab's free faces can set its gap. The melt's height is fixed by an assumed volume for each oxide, which the added thickness mostly repeats.", "note": "This is one small glass. Its step scatters from glass to glass by 0.6 to 1.2 V, depending on the layer, so only the mean of many is a prediction. A state's shares are as the DFT code divides it among the atoms, and another division would give other shares.", "zero_of_the_shifts": "The blank only adds HfO₂ to HfO₂, which should shift nothing, yet its vacuum step lies 0.26 ± 0.05 V from that of the stack with no layer, for an unknown cause. So the zero of these shifts is unsure by about that much, and those from the blank were mostly more negative than the measured ones. This layer's mean shift is negative from the blank and positive from the stack with no layer, so the calculation doesn't show which way it moves a threshold.", "threshold_shift_of_all_cells_V": {"mean": -0.063, "standard_error": 0.071, "cells": 120, "mean_from_the_stack_with_no_layer": 0.221}, "r2SCAN": {"vacuum_step_hafnia_less_silica_eV": -1.881, "slab_gap_eV": 3.238, "highest_filled_state_shares": {"Si": 0.0, "O": 0.95, "Hf": 0.02, "Sn": 0.01, "Sc": 0.01}, "lowest_empty_state_shares": {"Si": 0.03, "O": 0.6, "Hf": 0.01, "Sn": 0.32, "Sc": 0.03}, "threshold_shift_V": 0.098, "largest_force_left_eV_per_angstrom": 0.562, "dopants": {"Sc": {"effective_coordination_number": 4.62, "oxygen_bond_angstrom": 2.054, "share_of_its_oxygens_on_Si": 0.1, "share_of_its_oxygens_on_Hf": 0.6}, "Sn": {"effective_coordination_number": 4.39, "oxygen_bond_angstrom": 1.988, "share_of_its_oxygens_on_Si": 0.52, "share_of_its_oxygens_on_Hf": 0.24}}, "Si_O_Si_bridges": 41, "oxygens_on_one_Si": 14, "O_O_bonds": 0}, "structure_from_the_learned_potentials": {"cell_angstrom": [10.5, 10.5, 29.0], "elements": "Si Si Si O O Si O Si O O O O O Si O Si O Si O O O Si O O Si O O O O O Si Si Si O Si Si O Si O O O O Si O Si O O O O O Si Si O O O Si Si O O O Si O O Si O O O O O O O O O O Hf O Hf Hf Hf O O Hf O O O O O O Hf Hf O Hf Hf O O Hf Hf O O Hf Hf Hf O O O Hf O Hf O Hf Hf O O O O O Hf O O Hf O O O O O O O O O O Hf O O O O O Hf O O Hf O O O Hf O O O Sn O O Sn O Sc O O O O O O O O Sn Sn Sn Sc Sn O", "tags": "01111111100001010101110111110010001100111110011111000000000100001001011121112222112112211221212212122121211122121112112211112121121122212122222111111111111111111111111", "positions_angstrom": [[6.223, 4.49, 6.435], [5.867, 4.701, 9.3], [9.057, 2.162, 10.832], [3.005, 2.901, 11.645], [10.46, 1.551, 11.383], [0.487, 5.719, 10.774], [0.893, 4.893, 9.425], [7.807, 5.908, 11.338], [9.396, 5.904, 11.069], [4.187, 0.811, 5.784], [7.568, 8.087, 5.886], [6.368, 3.982, 7.963], [7.666, 4.291, 5.687], [3.236, 8.587, 15.56], [9.73, 7.758, 7.367], [4.497, 2.508, 11.183], [4.166, 2.169, 7.979], [6.896, 3.33, 12.801], [9.373, 4.705, 7.622], [8.188, 2.619, 12.129], [2.344, 0.443, 13.015], [2.126, 9.386, 12.697], [4.89, 8.663, 6.24], [0.585, 8.874, 12.745], [6.321, 8.506, 11.611], [4.77, 5.819, 8.931], [5.194, 7.694, 10.778], [6.735, 9.719, 10.638], [3.679, 10.112, 8.078], [10.27, 10.38, 7.095], [7.364, 10.438, 9.339], [9.988, 9.17, 8.109], [6.169, 7.696, 6.695], [6.127, 0.39, 8.26], [4.925, 7.393, 9.219], [0.3, 1.493, 15.639], [9.416, 6.224, 5.338], [9.2, 7.764, 5.832], [9.447, 3.352, 9.82], [1.04, 4.962, 12.091], [2.909, 8.66, 13.95], [5.728, 9.028, 13.024], [2.018, 8.332, 9.805], [8.571, 9.499, 8.786], [10.389, 3.931, 8.634], [3.358, 7.843, 8.996], [8.103, 1.248, 9.914], [7.116, 5.493, 9.945], [1.176, 7.136, 10.49], [9.729, 0.513, 18.366], [9.216, 4.729, 5.991], [3.746, 9.859, 6.458], [6.428, 7.874, 8.319], [5.076, 3.48, 5.83], [2.205, 9.547, 5.917], [0.645, 10.102, 5.762], [0.906, 2.618, 6.092], [0.977, 9.071, 8.729], [0.717, 1.18, 5.29], [5.164, 3.647, 10.266], [3.995, 2.358, 6.358], [5.842, 6.102, 6.397], [2.51, 2.918, 5.966], [4.596, 0.791, 8.741], [4.476, 1.101, 10.328], [0.59, 2.769, 7.712], [10.373, 3.712, 5.415], [2.548, 9.164, 11.12], [10.183, 8.895, 5.066], [7.521, 7.427, 11.851], [5.539, 2.498, 12.445], [8.183, 5.145, 16.589], [9.803, 4.617, 22.111], [4.35, 4.147, 16.676], [8.035, 4.663, 18.694], [0.777, 2.384, 14.339], [1.054, 0.482, 22.404], [6.303, 8.391, 23.501], [2.799, 3.144, 23.504], [6.303, 9.864, 22.112], [6.413, 3.362, 18.089], [9.712, 1.906, 19.81], [6.303, 1.892, 21.919], [1.062, 1.174, 20.258], [9.378, 2.194, 16.09], [4.551, 1.848, 23.876], [1.053, 1.852, 23.876], [4.694, 0.592, 20.258], [6.284, 1.996, 19.761], [9.803, 3.146, 23.504], [2.804, 9.867, 22.118], [9.821, 7.407, 19.778], [6.3, 3.143, 23.503], [6.218, 0.865, 15.43], [1.053, 7.1, 23.877], [9.806, 8.395, 23.505], [4.724, 10.042, 18.127], [2.803, 1.895, 21.918], [6.423, 8.665, 18.142], [4.553, 0.481, 22.403], [4.551, 5.729, 22.397], [8.048, 9.852, 18.61], [6.306, 7.141, 21.914], [4.469, 6.002, 20.297], [8.049, 1.848, 23.875], [0.974, 9.957, 17.679], [4.281, 1.637, 17.903], [2.99, 1.709, 19.642], [8.054, 7.098, 23.87], [1.052, 5.734, 22.401], [6.223, 7.372, 19.749], [1.049, 4.295, 23.93], [7.976, 3.157, 20.054], [9.726, 6.076, 18.273], [2.91, 6.026, 18.206], [4.552, 4.289, 23.925], [1.017, 4.819, 18.408], [1.03, 5.942, 20.206], [9.809, 1.897, 21.92], [2.804, 8.393, 23.503], [9.504, 4.702, 13.882], [1.862, 8.646, 16.452], [9.516, 8.55, 17.826], [8.027, 0.647, 20.279], [8.051, 4.29, 23.926], [8.101, 5.958, 20.269], [9.805, 9.867, 22.117], [4.389, 8.437, 19.518], [9.997, 3.538, 18.646], [6.302, 4.614, 22.111], [2.76, 7.335, 19.807], [8.083, 8.469, 20.075], [4.554, 7.096, 23.87], [2.802, 7.144, 21.917], [9.814, 7.146, 21.918], [1.326, 1.349, 16.871], [8.052, 5.729, 22.399], [1.07, 8.445, 19.456], [2.8, 4.617, 22.115], [8.053, 0.479, 22.404], [4.555, 9.538, 23.928], [8.052, 9.539, 23.929], [1.055, 9.543, 23.934], [4.548, 4.573, 18.729], [10.484, 10.373, 15.473], [6.898, 3.295, 14.448], [8.396, 10.204, 13.298], [9.749, 9.06, 14.146], [2.702, 10.357, 18.634], [7.068, 4.9, 12.399], [0.739, 5.545, 14.0], [10.297, 7.181, 14.846], [5.509, 2.316, 16.534], [6.555, 0.685, 18.158], [2.644, 5.258, 14.141], [1.133, 5.092, 16.388], [4.669, 3.182, 20.122], [4.028, 7.196, 15.837], [6.248, 5.821, 18.505], [8.046, 8.512, 15.369], [4.254, 9.674, 16.215], [1.464, 2.086, 12.503], [8.612, 3.76, 15.276], [6.808, 9.863, 14.43], [9.056, 7.064, 16.474], [3.107, 5.51, 16.024], [2.456, 3.549, 18.921]]}, "structure_after_r2SCAN": {"cell_angstrom": [10.5, 10.5, 29.0], "elements": "Si Si Si O O Si O Si O O O O O Si O Si O Si O O O Si O O Si O O O O O Si Si Si O Si Si O Si O O O O Si O Si O O O O O Si Si O O O Si Si O O O Si O O Si O O O O O O O O O O Hf O Hf Hf Hf O O Hf O O O O O O Hf Hf O Hf Hf O O Hf Hf O O Hf Hf Hf O O O Hf O Hf O Hf Hf O O O O O Hf O O Hf O O O O O O O O O O Hf O O O O O Hf O O Hf O O O Hf O O O Sn O O Sn O Sc O O O O O O O O Sn Sn Sn Sc Sn O", "tags": "01111111100001010101110111110010001100111110011111000000000100001001011121112222112112211221212212122121211122121112112211112121121122212122222111111111111111111111111", "positions_angstrom": [[6.223, 4.49, 6.435], [6.062, 4.735, 9.319], [9.094, 2.191, 10.81], [3.208, 3.18, 11.338], [10.528, 1.662, 11.347], [0.663, 5.694, 10.691], [0.971, 4.904, 9.311], [8.0, 5.992, 11.217], [9.602, 5.989, 11.025], [4.187, 0.811, 5.784], [7.568, 8.087, 5.886], [6.368, 3.982, 7.963], [7.666, 4.291, 5.687], [3.755, 8.817, 15.095], [9.73, 7.758, 7.367], [4.669, 2.568, 11.128], [4.166, 2.169, 7.979], [6.946, 3.45, 12.699], [9.373, 4.705, 7.622], [8.222, 2.642, 12.114], [2.516, 0.816, 12.616], [2.314, 9.737, 12.405], [4.89, 8.663, 6.24], [0.79, 9.205, 12.487], [6.436, 8.538, 11.565], [4.864, 5.777, 9.095], [5.264, 7.75, 10.774], [6.761, 9.808, 10.638], [3.679, 10.112, 8.078], [10.27, 10.38, 7.095], [7.385, 10.479, 9.319], [9.988, 9.17, 8.109], [6.169, 7.696, 6.695], [6.127, 0.39, 8.26], [4.983, 7.379, 9.234], [0.671, 1.687, 15.344], [9.416, 6.224, 5.338], [9.2, 7.764, 5.832], [9.46, 3.436, 9.852], [1.146, 4.74, 11.946], [3.208, 9.052, 13.592], [5.915, 8.968, 13.028], [2.11, 8.345, 9.722], [8.571, 9.499, 8.786], [10.389, 3.931, 8.634], [3.429, 7.795, 8.905], [8.173, 1.286, 9.855], [7.349, 5.58, 9.802], [1.431, 7.097, 10.538], [10.197, 0.655, 17.959], [9.216, 4.729, 5.991], [3.746, 9.859, 6.458], [6.428, 7.874, 8.319], [5.076, 3.48, 5.83], [2.205, 9.547, 5.917], [0.645, 10.102, 5.762], [0.906, 2.618, 6.092], [0.977, 9.071, 8.729], [0.717, 1.18, 5.29], [5.629, 3.577, 10.32], [3.995, 2.358, 6.358], [5.842, 6.102, 6.397], [2.51, 2.918, 5.966], [4.596, 0.791, 8.741], [4.57, 1.14, 10.326], [0.59, 2.769, 7.712], [10.373, 3.712, 5.415], [2.708, 9.331, 10.866], [10.183, 8.895, 5.066], [7.688, 7.505, 11.697], [5.563, 2.592, 12.519], [8.631, 5.25, 16.269], [10.304, 4.755, 21.69], [4.732, 4.372, 16.254], [8.516, 4.799, 18.318], [1.092, 2.714, 14.12], [1.555, 0.62, 21.983], [6.804, 8.528, 23.08], [3.3, 3.282, 23.082], [6.804, 10.002, 21.691], [6.846, 3.517, 17.682], [10.201, 2.035, 19.4], [6.803, 2.03, 21.498], [1.557, 1.3, 19.822], [9.709, 2.31, 15.808], [5.052, 1.985, 23.455], [1.554, 1.99, 23.455], [5.176, 0.738, 19.833], [6.764, 2.144, 19.35], [10.304, 3.284, 23.083], [3.305, 10.005, 21.697], [10.325, 7.565, 19.371], [6.801, 3.281, 23.082], [6.77, 1.152, 15.158], [1.554, 7.238, 23.456], [10.307, 8.533, 23.084], [5.226, 10.203, 17.737], [3.304, 2.032, 21.497], [6.905, 8.787, 17.742], [5.054, 0.618, 21.982], [5.051, 5.867, 21.976], [8.539, 9.981, 18.198], [6.807, 7.279, 21.493], [4.935, 6.149, 19.869], [8.55, 1.986, 23.454], [1.458, 10.117, 17.314], [4.737, 1.785, 17.485], [3.474, 1.873, 19.211], [8.555, 7.235, 23.449], [1.553, 5.872, 21.98], [6.712, 7.518, 19.345], [1.55, 4.432, 23.509], [8.458, 3.283, 19.642], [10.205, 6.218, 17.889], [3.369, 6.229, 17.744], [5.052, 4.426, 23.504], [1.488, 4.977, 18.007], [1.541, 6.096, 19.785], [10.31, 2.034, 21.499], [3.304, 8.531, 23.082], [9.687, 4.943, 13.66], [2.49, 8.881, 16.126], [10.058, 8.682, 17.469], [8.532, 0.78, 19.872], [8.552, 4.428, 23.505], [8.591, 6.108, 19.863], [10.306, 10.005, 21.696], [4.879, 8.597, 19.117], [10.504, 3.692, 18.29], [6.803, 4.752, 21.69], [3.253, 7.5, 19.393], [8.575, 8.612, 19.668], [5.055, 7.233, 23.449], [3.302, 7.282, 21.496], [10.314, 7.284, 21.496], [1.742, 1.542, 16.539], [8.552, 5.867, 21.978], [1.577, 8.626, 19.098], [3.301, 4.754, 21.694], [8.554, 0.617, 21.982], [5.056, 9.675, 23.507], [8.552, 9.677, 23.508], [1.556, 9.68, 23.512], [5.017, 4.73, 18.31], [10.904, 10.566, 15.128], [7.036, 3.588, 14.346], [8.488, 10.249, 13.084], [9.961, 9.275, 13.884], [3.215, 10.509, 18.21], [7.207, 4.991, 12.249], [0.996, 5.605, 13.882], [10.612, 7.375, 14.552], [5.876, 2.579, 16.079], [7.018, 0.79, 17.828], [2.926, 5.603, 13.735], [1.55, 5.26, 15.971], [5.142, 3.33, 19.7], [4.521, 7.397, 15.274], [6.733, 5.974, 18.113], [8.362, 8.738, 15.272], [4.962, 9.806, 15.677], [1.595, 2.504, 12.192], [8.882, 3.82, 14.965], [6.957, 9.952, 14.356], [9.394, 7.208, 16.154], [3.542, 5.773, 15.594], [2.943, 3.727, 18.513]]}, "run_times": ["melt and quench of 2 cells with the learned potential PET-MAD, 64 runs (167 atoms): 2,119 to 5,516 s each on 4 vCPUs (AMD EPYC, Intel Xeon).", "r²SCAN relaxation, 127 runs (167 atoms): 116 to 1,240 s each on 16 vCPUs (AMD EPYC, Intel Xeon).", "HSE06 single point, 4 runs (167 atoms): 439 to 842 s each on 16 vCPUs (AMD EPYC, Intel Xeon)."]}